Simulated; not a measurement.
{"formula": "Y4GeTe3", "space_group": "I4/mmm", "property": "band gap", "method": {"name": "HSE06, without phonons or spin–orbit coupling, but for the values that name the coupling", "program": "dft", "known_error": "In our tests HSE06 closed several narrow gaps, of up to 0.3 eV, and an optical one of 0.75 eV. A zero can also be false where the real crystal has a lower symmetry."}, "notes": ["The calculation keeps the crystal's symmetry, so it could miss a gap that needs orbitals or charges to order, or atoms to pair."], "caution": "The crystal's structure or ground state is in some doubt; see the notes after the results.", "values": {"band_gap_eV": 0.0, "band_gap_with_spin_orbit_eV": 0.0}, "structure": {"cell": {"a": 6.068, "c": 12.243}, "sites": [["Y", "4c", 0, 0.5, 0], ["Y", "4e", 0, 0, 0.2308], ["Ge", "2a", 0, 0, 0], ["Te", "2b", 0, 0, 0.5], ["Te", "4d", 0, 0.5, 0.25]], "relaxed_in": "r²SCAN+rVV10", "starting_structure": "a calculated one from the Alexandria database"}, "ground_state": {"method": "r²SCAN+rVV10", "program": "dft", "energy_above_hull_meV_per_atom": 35, "band_gap_eV": 0.0, "band_gap_with_spin_orbit_eV": 0.0, "magnetic_order": "none"}, "notes_on_the_results": {"notes": ["When HSE06 is made self-consistent with spin–orbit coupling, there is still no gap.", "The remaining notes are on the crystal's structure and ground state.", "Another structure of this formula, one from Alexandria in space group Cmmm, lies 32 meV per atom below the crystal."]}, "run_times": {"this_property": ["HSE06 single point with band energies (8 atoms, 75 k-points, bands at 5 k-points): 15 s on 16 vCPUs (AMD EPYC).", "r²SCAN+SOC single point with band energies (8 atoms, 147 k-points, with a search for the band edges over many further k-points): 8 s on 16 vCPUs (AMD EPYC).", "HSE06+SOC single point with band energies (8 atoms, 75 k-points, bands at 4 k-points): 78 s on 32 vCPUs (AMD EPYC).", "r²SCAN single point, 2 runs (8 atoms): 12 s (75 k-points) and 20 s (392 k-points) on 4 vCPUs (Intel Xeon).", "r²SCAN single point with band energies (8 atoms, 200 k-points, bands at 112 k-points): 6 s on 16 vCPUs (AMD EPYC).", "Together these used 51 vCPU-minutes."]}}